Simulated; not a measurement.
{"formula": "Na2NpO3", "space_group": "C2/m", "property": "magnetic ordering temperature, exchange couplings and magnons", "method": {"name": "r²SCAN+U (U = 1 eV on Np) fit to collinear orders' energies, with a classical Monte Carlo", "program": "The DFT code and UppASD 6.0.2", "known_error": "Our tests had too few crystals with such spins to give its error."}, "notes": ["These values belong to the calculated collinear order, which may well not be the real one, and another order would have others.", "The couplings are from the energies of collinear orders, with the relaxed crystal held. 19 runs were made, in cells of up to 24 atoms. The k-meshes have 30 to 64 points.", "The Curie–Weiss temperature is much rougher than an ordering temperature, and can have the wrong sign where couplings compete.", "With the same couplings, quantum spins S would have mean-field and Curie–Weiss temperatures (S + 1)/S times as large as these classical ones.", "With a U the couplings and magnons may still be too strong. Classical spins order too low, which can hide that in the temperature.", "The remaining notes are on the crystal's structure and ground state.", "The ground state's moments on neptunium are the spins alone, without the orbital moments that spin–orbit coupling brings. The real moments on neptunium, and their order, may be quite different, or they may vanish.", "With spin–orbit coupling a gap in r²SCAN+U is usually too narrow, so it needn't be nearer the real one than the gap without.", "r²SCAN+U can choose the wrong magnetic order, or give one to a crystal that really has none."], "caution": "The crystal's structure or ground state is in some doubt; see the notes after the results.", "structure": {"cell": {"a": 6.002, "b": 10.352, "c": 5.863, "beta": 110.34}, "sites": [["Na", "2a", 0, 0, 0], ["Na", "2d", 0, 0.5, 0.5], ["Na", "4g", 0, 0.3432, 0], ["Np", "4h", 0, 0.1672, 0.5], ["O", "4i", 0.2123, 0, 0.7237], ["O", "8j", 0.2439, 0.1816, 0.2819]], "relaxed_in": "r²SCAN+U (U = 1 eV on Np)", "starting_structure": "a calculated one from the Alexandria database"}, "values": {"curie_temperature_K": null}, "ground_state": {"method": "r²SCAN+U", "program": "dft", "energy_above_hull_meV_per_atom": 0, "magnetic_order": "ferromagnetic", "kind_of_order_is_decided_in_this_method": false}, "notes_on_the_results": {"notes": ["Because of the f moments of Np, none of the figures below is given as a value.", "They are fitted to E = −Σ J e·e over pairs of unit vectors, so a positive J favours parallel spins. There are 9 couplings, out to 6.9 Å, which take in those of longer bonds. Of the couplings, 2 are too small to tell from none, and taken as none. The fit misses the energies by 0.01 meV per spin, where those energies span 4.2 meV per spin. The spins are Np 3.0 μB, by the orders' net moments. Spin–orbit coupling is left out, and the functional describes the f moments of Np badly, so what follows may be far from the truth.", "The chief couplings in meV, each with the first atom's number of such neighbours: Np–Np +1.42 (2 at 3.46 Å), +1.26 (1 at 3.46 Å), +0.02 (2 at 5.84 Å), +0.02 (2 at 5.86 Å), +0.12 (4 at 5.98 Å), +0.13 (2 at 6.00 Å), +0.03 (1 at 6.89 Å).", "All of one atom's couplings add up to: Np +4.96 meV.", "In the model this order is stable against every small turn, so no spiral, canting or other order lies lower.", "In a classical Monte Carlo (UppASD) it orders at 10 K, against 19 K in mean field. The Curie–Weiss temperature is +19 K for these classical spins.", "Magnons, by UppASD's linear spin-wave theory without anisotropy: their band is 5.6 meV wide, and the stiffness D of ħω = Dq² is 4.9 meV Å², the geometric mean of three principal values that run from 0.72 to 13. That is an exchange stiffness A of 0.07 pJ/m.", "The remaining notes are on the crystal's structure and ground state.", "The magnetic order is undecided, since the lowest states are too close to rank with confidence."]}, "run_times": {"this_property": ["r²SCAN+U single point, 5 runs (spin-polarised): from 27 s (12 atoms, 4×4×4 k-mesh) to 62 s (24 atoms, 30 k-points) on 4 vCPUs (AMD EPYC), summing to 3.9 min.", "r²SCAN+U single point, 14 runs (24 atoms, 32 k-points, spin-polarised): 17 to 98 s each on 16 vCPUs (Intel Xeon), summing to 11 min.", "UppASD, classical Heisenberg Monte Carlo temperature scan with the model's ground state and spin waves (2 spins and 14 couplings per cell, supercells of some thousands of spins): 34 s on 16 vCPUs (Intel Xeon).", "Together these used 3.3 vCPU-hours."]}}